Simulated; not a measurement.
{"formula": "TaNiPd6", "space_group": "I4/mmm", "property": "plasma frequency and Fermi velocity", "method": {"name": "r²SCAN", "program": "The DFT code and BoltzTraP2 26.3.1", "known_error": "In our tests on 28 metals, its plasma frequencies missed the measured ones by 13% in the median and were mostly too high, most of all in the magnets Fe and FeSn, at 1.7 and 2.6 times the measured."}, "notes": ["BoltzTraP2 interpolated the bands from 1066 irreducible k-points. The sums over the Fermi surface are at 300 K, without spin–orbit coupling. The plasma frequency is Drude's, unscreened. All electrons are taken to have one mean free path λ, which isn't calculated. Correlations that make electrons heavier are left out."], "values": {"plasma_frequency_eV": 3.92, "rms_fermi_velocity_1e5_m_per_s": 5.04, "resistivity_times_mean_free_path_1e-16_ohm_m2": 17.4, "lowest_plasma_frequency_eV": 3.67, "highest_plasma_frequency_eV": 4.03, "resistivity_times_mean_free_path_along_best_axis_1e-16_ohm_m2": 16.7, "resistivity_times_mean_free_path_along_worst_axis_1e-16_ohm_m2": 18.8}, "structure": {"cell": {"a": 3.89, "c": 15.414}, "sites": [["Ta", "2a", 0, 0, 0], ["Ni", "2b", 0, 0, 0.5], ["Pd", "4e", 0, 0, 0.2522], ["Pd", "8g", 0, 0.5, 0.1175]], "relaxed_in": "r²SCAN", "starting_structure": "a calculated one from the Alexandria database"}, "ground_state": {"method": "r²SCAN", "program": "dft", "energy_above_hull_meV_per_atom": 26, "magnetic_order": "none"}, "notes_on_the_results": {"notes": ["The plasma frequency is 4.03 eV in the ab plane and 3.67 along c, with a root mean square of 3.92. On their own k-mesh, these sums have 0.34 states per eV and atom at the Fermi level.", "The resistivity times λ is 16.7 × 10⁻¹⁶ Ω m² in the ab plane and 18.8 along c, with a harmonic mean of 17.4."]}, "run_times": {"this_property": ["r²SCAN single point with band energies, 2 runs (8 atoms, 400 k-points): 14 s (bands at 65 k-points) and 24 s (bands at 161 k-points) on 4 vCPUs (AMD EPYC).", "r²SCAN single point with band energies, 5 runs (8 atoms, 400 k-points): from 12 s (bands at 320 k-points) to 25 s (bands at 1,066 k-points) on 16 vCPUs (AMD EPYC), summing to 77 s.", "BoltzTraP2, band interpolation and Boltzmann transport, 4 runs (8 atoms, 8 bands): from 6 s (65 irreducible k-points) to 14 s (1,066 irreducible k-points) on 4 vCPUs (AMD EPYC), summing to 37 s.", "Together these used 26 vCPU-minutes."]}}